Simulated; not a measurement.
{"formula": "LaCeH2I4", "space_group": "P-6m2", "property": "a calculation that gave no result", "of": {"calculation": "a calculation of field gradients", "settings": {"element": "I", "spin_orbit": false}}, "method": {"name": "a calculation of field gradients, for the crystal as relaxed in r²SCAN+rVV10", "program": "dft"}, "notes": ["The remaining notes are on the crystal's structure and ground state.", "r²SCAN leaves the 4f electron of trivalent Ce at the Fermi level, which can make an insulator a metal. A partly filled 4f shell has several states in r²SCAN, and a calculation can end in one that is up to 0.1 eV per atom above the lowest.", "The ground state leaves out spin–orbit coupling, which may narrow its gap.", "r²SCAN+rVV10 can choose the wrong magnetic order, or give one to a crystal that really has none."], "caution": "The crystal's structure or ground state is in some doubt; see the notes after the results.", "structure": {"cell": {"a": 4.19, "c": 15.526}, "sites": [["La", "1a", 0, 0, 0], ["Ce", "1b", 0, 0, 0.5], ["H", "1c", "1/3", "2/3", 0], ["H", "1f", "2/3", "1/3", 0.5], ["I", "2h", "1/3", "2/3", 0.3611], ["I", "2i", "2/3", "1/3", 0.1411]], "relaxed_in": "r²SCAN+rVV10", "starting_structure": "a calculated one from the Open Quantum Materials Database"}, "ground_state": {"method": "r²SCAN+rVV10", "program": "dft", "energy_above_hull_meV_per_atom": 4, "magnetic_order": "ferromagnetic", "kind_of_order_is_decided_in_this_method": false}, "notes_on_the_results": {"notes": ["The electrons settled in another state when they were calculated again.", "The remaining notes are on the crystal's structure and ground state.", "A distortion to a lower symmetry shifts atoms by up to 0.01 Å, which is averaged out in the structure that is given.", "Beside the open 4f shell of trivalent Ce, the gap in r²SCAN+rVV10 usually opens at the 4f levels, and one of this size was typically a third of HSE06's in our tests."]}, "run_times": {"this_calculation": ["r²SCAN+rVV10 single point with electric field gradients, 2 runs (16 atoms, 96 k-points, spin-polarised): 4.8 to 11 min each on 16 vCPUs (Intel Xeon)."]}}